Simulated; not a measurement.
{"formula": "Pd2MoO6", "space_group": "P4_2/mnm", "property": "altermagnetism and spin splitting", "method": {"name": "r²SCAN", "program": "dft", "known_error": "Its classing of a given order agreed with a second analysis for all 137 antiferromagnets in our tests, so it is as sure as the calculated order and structure."}, "notes": ["These values belong to the calculated collinear order, which may well not be the real one, and another order would have others.", "In the calculated order, spins are opposed in all of the Pd–Pd pairs at 3.08 Å and in none at 3.64 Å. The real crystal's pattern can be another.", "The remaining notes are on the crystal's structure and ground state.", "r²SCAN can choose the wrong magnetic order, or give one to a crystal that really has none."], "caution": "The crystal's structure or ground state is in some doubt; see the notes after the results.", "values": {"is_altermagnet": false, "largest_spin_moment_within_a_sphere_μB": 0.36}, "structure": {"cell": {"a": 4.663, "c": 9.233}, "sites": [["Pd", "4e", 0, 0, 0.3331], ["Mo", "2a", 0, 0, 0], ["O", "4f", 0.297, 0.297, 0], ["O", "8j", 0.3114, 0.3114, 0.3407]], "relaxed_in": "r²SCAN", "starting_structure": "a calculated one from the Alexandria database"}, "ground_state": {"method": "r²SCAN", "program": "dft", "energy_above_hull_meV_per_atom": 95, "magnetic_order": "antiferromagnetic"}, "notes_on_the_results": {"notes": ["It isn't an altermagnet, since an inversion takes one spin's atoms to the other's, which makes the two spins' bands the same at every k-point. None of the orders that were searched is one.", "The remaining notes are on the crystal's structure and ground state.", "Without a U, the gap in r²SCAN of a compound with moments on an open d shell can be several times too narrow."]}}